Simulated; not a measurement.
{"formula": "Ti5Si3", "space_group": "P6_3/mcm", "property": "relaxed structure and ground state", "method": {"name": "revPBE+D3", "program": "dft", "in_general": "The crystal is relaxed with density functional theory in a plane-wave PAW code, using revPBE+D3, with spin. That is revPBE, a GGA functional, with the D3(BJ) correction for dispersion forces. DFT starts from a learned potential's guess (PET-MAD or PET-OMat) where that lies near the starting structure, and from the starting structure too where the guess goes far. A few collinear magnetic orders are tried wherever a moment survives, and the relaxation keeps the starting symmetry unless such an order lowers it. All this is at 0 K, for perfectly ordered crystals, without zero-point energy, spin–orbit coupling or a Hubbard U."}, "structure": {"cell": {"a": 7.319, "c": 4.991}, "sites": [["Ti", "4d", "1/3", "2/3", 0], ["Ti", "6g", 0.2463, 0, 0.25], ["Si", "6g", 0.6061, 0, 0.25]], "relaxed_in": "revPBE+D3", "starting_structure": "a measured one from the Crystallography Open Database", "before_relaxation": {"space_group": "P6_3/mcm", "cell": {"a": 7.465, "c": 5.162}, "sites": [["Ti", "4d", "1/3", "2/3", 0], ["Ti", "6g", 0.23, 0, 0.25], ["Si", "6g", 0.6, 0, 0.25]]}}, "values": {"volume_Å3_per_atom": 14.47, "density_g_per_cm3": 4.64, "formation_energy_eV_per_atom": -0.893, "band_gap_eV": 0.0, "magnetic_order": "none"}, "measured": ["Measured at an unlisted temperature: a = 7.465 Å and c = 5.162 Å (Journal of Metals 3, 772, 1951; COD 1541130). The relaxed volume is 7.1% smaller. In the measured cell, the relaxed fractional coordinates put every atom within 0.13 Å of its measured place."], "notes_on_the_results": {"notes": ["Relaxed Ti₅Si₃: space group P6_3/mcm, 16 atoms in the primitive cell, 14.47 Å³ per atom, 4.64 g/cm³", "Neighbours: Ti1 has 8 Ti (2 at 2.50 and 6 at 3.08 Å) and 6 Si at 2.57 Å. Ti2 has 5 Si (2 at 2.52, 1 at 2.63 and 2 at 2.72 Å) and 10 Ti (8 at 3.08 and 2 at 3.12 Å). Si has 9 Ti at 2.52 to 2.72 Å and 2 Si at 2.94 Å.", "Formation energy: −0.893 eV per atom, from ω-Ti (space group P6/mmm; revPBE+D3 puts this form 19 meV per atom lower than hcp Ti) and Si (space group Fd-3m).", "Magnetism: no moments. No lower state came from starting with parallel or opposed spins.", "Band gap (revPBE+D3): none, so it is a metal. The density of states at the Fermi level, averaged over about 0.1 eV, is 0.51 per eV per atom."]}, "run_times": {"this_calculation": ["revPBE+D3 single point, 11 runs (16 atoms): from 7 s (200 k-points, light settings) to 19 s (490 k-points) on 4 vCPUs (Intel Xeon), summing to 2.4 min.", "revPBE+D3 single point, 2 runs (32 atoms, spin-polarised, light settings): 15 s (100 k-points) and 18 s (126 k-points) on 16 vCPUs (AMD EPYC).", "revPBE+D3 relaxation (16 atoms, 200 k-points, 6 steps): 22 s on 4 vCPUs (Intel Xeon).", "revPBE+D3 single point with band energies (16 atoms, 216 k-points, bands at 104 k-points): 7 s on 16 vCPUs (AMD EPYC).", "s-dftd3, D3 dispersion energies at several volumes (16 atoms): 1 s on 4 vCPUs (AMD EPYC).", "Together these used 22 vCPU-minutes."]}}